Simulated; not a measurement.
{"formula": "Bi12FeO20", "space_group": "I222", "property": "dielectric response", "method": {"name": "r²SCAN+U (U = 2.5 eV on Fe) finite displacements for the vibrations and the Born charges, by forces and Berry phases, and HSE06 perturbation theory for the electronic permittivity, at 0 K, in its magnetic order", "program": "dft", "known_error": "In our tests of this method on magnetic insulators in which HSE06 gave a value, most of them with a U, the electronic permittivity was typically 5% from the measured one (12 crystals, whose mean errors reached 10%), and the static one typically 7% (15, many measured at room temperature, whose mean errors reached 21%)."}, "notes": ["Perturbation theory here doesn't take r²SCAN with spin, so the electronic permittivity is HSE06's, on the same structure.", "The indices and the reflectance, at normal incidence, hold well below the gap and above the vibrations, and the polarisability is by Clausius and Mossotti's relation. A single permittivity is a mean over directions, and the single index and the reflectance follow from the mean electronic permittivity. The principal indices are listed lowest first, and the birefringence is their spread.", "Tensors have x along a and y in the plane of a and b, and a Born tensor is that of the atom at its site's listed position, with a row for each direction of the field. An element's sites are numbered in the structure's order.", "The listed frequencies are harmonic, at Γ and transverse, with each degenerate set given once. Stability away from Γ wasn't calculated.", "The static permittivity is for a cell that keeps its shape, so it leaves out any part from a piezoelectric strain.", "The values leave out spin–orbit coupling.", "The remaining notes are on the crystal's structure and ground state.", "In our tests on oxides, the gap in r²SCAN with a U missed measured ones by 0.5 eV on average, and was about as often too wide as too narrow.", "r²SCAN+U can choose the wrong magnetic order, or give one to a crystal that really has none.", "With a U, an order of the d orbitals can distort a crystal far more than it really does."], "caution": "Some of these results are doubtful; see the notes after them.", "values": {"static_permittivity": 49.6, "electronic_permittivity": 5.64, "ionic_permittivity": 44.0, "refractive_index": 2.37, "principal_refractive_indices": [2.348, 2.381, 2.393], "birefringence": 0.045, "reflectance_below_the_gap": 0.166, "electronic_polarisability_Å3_per_formula_unit": 77.0, "static_permittivity_tensor": [[56.7, 0, 0], [0, 40.8, 0], [0, 0, 51.2]], "electronic_permittivity_tensor": [[5.51, 0, 0], [0, 5.72, 0], [0, 0, 5.67]], "born_charges_e": [{"site": "Bi1", "mean": 4.45, "tensor": [[4.31, -0.11, 0.04], [0.21, 3.62, -0.59], [-0.26, -0.97, 5.43]]}, {"site": "Bi2", "mean": 4.26, "tensor": [[3.53, 0.41, -0.12], [0.93, 5.04, -0.1], [0.14, 0.13, 4.21]]}, {"site": "Bi3", "mean": 4.2, "tensor": [[4.93, -0.12, 0.62], [-0.3, 4.26, -0.27], [0.28, -0.03, 3.41]]}, {"site": "Fe", "mean": 3.11, "tensor": [[2.83, 0, 0], [0, 3.4, 0], [0, 0, 3.1]]}, {"site": "O1", "mean": -2.74, "tensor": [[-3.07, -0.93, -0.2], [-0.3, -3.63, -0.15], [-0.1, -0.23, -1.51]]}, {"site": "O2", "mean": -2.63, "tensor": [[-2.43, -0.46, -0.06], [-0.6, -2.59, -1.01], [-0.31, -0.74, -2.87]]}, {"site": "O3", "mean": -2.77, "tensor": [[-3.55, -0.13, 0.4], [-0.27, -1.67, 0.18], [1.02, 0.28, -3.08]]}, {"site": "O4", "mean": -2.81, "tensor": [[-2.81, 0.7, -0.85], [0.76, -2.79, -0.67], [-0.59, -0.82, -2.82]]}, {"site": "O5", "mean": -2.75, "tensor": [[-1.62, -0.16, 0.17], [-0.26, -3.09, 1.01], [0.19, 0.31, -3.54]]}], "infrared_active_frequencies_cm-1": [36, 39, 44, 45, 50, 51, 52, 54, 55, 78, 81, 83, 84, 98, 99, 100, 101, 106, 109, 111, 112, 117, 118, 124, 126, 130, 132, 157, 158, 166, 188, 190, 191, 200, 203, 215, 220, 223, 232, 249, 270, 271, 279, 288, 289, 299, 301, 313, 352, 354, 366, 367, 376, 378, 455, 455, 457, 478, 488, 490, 520, 523, 527, 539, 542, 548, 577, 581, 588, 620, 630, 635], "permittivity_that_each_adds": [5.64, 7.49, 2.77, 1.52, 0.02, 0.58, 0.41, 0.0, 0.41, 0.06, 0.61, 3.15, 0.04, 0.57, 3.35, 0.08, 0.73, 1.35, 0.68, 0.13, 0.12, 2.42, 1.32, 0.64, 0.13, 0.23, 0.27, 0.0, 0.77, 0.01, 0.06, 0.31, 0.0, 0.0, 0.15, 0.03, 1.8, 0.79, 0.58, 0.0, 0.05, 0.07, 0.24, 0.19, 0.0, 1.01, 1.01, 0.33, 0.03, 0.14, 0.02, 0.01, 0.0, 0.0, 0.22, 0.23, 0.28, 0.03, 0.01, 0.01, 0.23, 0.2, 0.15, 0.0, 0.01, 0.02, 0.09, 0.06, 0.11, 0.0, 0.01, 0.01], "other_optical_frequencies_cm-1": [62, 66, 67, 85, 87, 91, 128, 129, 145, 163, 196, 236, 271, 277, 301, 322, 356, 369, 449, 457, 552, 615, 626, 634], "highest_polar_longitudinal_frequency_cm-1": 650}, "structure": {"cell": {"a": 10.168, "b": 10.181, "c": 10.26}, "sites": [["Bi", "8k", 0.0177, 0.1761, 0.6811], ["Bi", "8k", 0.1752, 0.3183, 0.9825], ["Bi", "8k", 0.1805, 0.4829, 0.322], ["Fe", "2a", 0, 0, 0], ["O", "8k", 0.0112, 0.3688, 0.2558], ["O", "8k", 0.0864, 0.1103, 0.1078], ["O", "8k", 0.136, 0.2518, 0.5123], ["O", "8k", 0.1959, 0.1969, 0.8031], ["O", "8k", 0.2469, 0.4894, 0.8675]], "relaxed_in": "r²SCAN+U (U = 2.5 eV on Fe)", "starting_structure": "a guess, made by putting other elements into another crystal's structure, and relaxing or resizing it with learned potentials"}, "ground_state": {"method": "r²SCAN+U", "program": "dft", "energy_above_hull_meV_per_atom": 18, "magnetic_order": "ferromagnetic", "kind_of_order_is_decided_in_this_method": false}, "notes_on_the_results": {"notes": ["Of the 44.0 that the ions add to the mean permittivity, 7.49 comes from the vibration at 39 cm⁻¹ (kinetic energy 86% Bi and 14% O) and 5.64 from that at 36 cm⁻¹ (93% Bi). The polar vibrations' mean frequency, weighted by what each adds and taken over inverse squares, is 57 cm⁻¹.", "The lowest optical vibration's kinetic energy is 93% Bi, and the highest one's 89% O.", "Where the gap without exact exchange is narrow or closed, as it is here, HSE06's electronic permittivity can be far off.", "For comparison, the crystal was relaxed again and calculated wholly in PBEsol, with a U of 3.5 eV on Fe. Its volume there is 2.3% smaller. That gives a mean electronic permittivity of 6.96 and a static one of 41.7, with the lowest vibration at 42 cm⁻¹. That relaxation, and any run in PBEsol with phonons or Berry phases, count in this record's times, but not in its values.", "The remaining notes are on the crystal's structure and ground state.", "The crystal's relaxation began in space group I23 with 33 atoms in the primitive cell, and didn't keep that symmetry.", "The magnetic order is undecided, since the lowest states are too close to rank with confidence. The spins lie 8.8 Å or more apart and hardly couple, so they would be paramagnetic at all but the lowest temperatures.", "The gap depends on the order: in r²SCAN+U and on the same k-points, another state, with opposed spins and no net moment, has a gap that is 0.06 eV wider.", "The ground state's band edges weren't searched for again with spin–orbit coupling, so its gap with that may be too wide."]}, "run_times": {"this_property": ["r²SCAN+U finite-difference Γ-point phonons with their ground state, 2 runs (33 atoms, spin-polarised): 62 min (45 k-points) and 7.0 h (192 k-points) on 16 vCPUs (AMD EPYC).", "r²SCAN+U single point with Berry-phase polarisation, 51 runs (33 atoms, 5×5×5 k-mesh, spin-polarised): 6.5 to 25 min each on 16 vCPUs, summing to 10 h.", "HSE06 single point (33 atoms, 3×3×3 k-mesh, spin-polarised): 15 min on 16 vCPUs (AMD EPYC).", "HSE06 DFPT permittivity and Born charges with their ground state (33 atoms, 3×3×3 k-mesh, spin-polarised): 87 min on 32 vCPUs (AMD EPYC).", "PBEsol+U single point, 2 runs (33 atoms, 3×3×3 k-mesh, spin-polarised): 50 to 63 s each on 4 vCPUs (AMD EPYC).", "PBEsol+U single point, 2 runs (33 atoms, spin-polarised): 35 s (72 k-points) and 56 s (128 k-points) on 16 vCPUs (AMD EPYC).", "PBEsol+U search for the lowest filling of the orbitals (33 atoms, 4 k-points, spin-polarised, light settings): 25 s on 4 vCPUs (AMD EPYC).", "PBEsol+U relaxation (33 atoms, 32 k-points, spin-polarised, 7 steps): 52 s on 16 vCPUs (AMD EPYC).", "PBEsol+U single point with band energies, 3 runs (33 atoms, 72 k-points, spin-polarised): from 39 s (bands at 13 k-points) to 78 s (bands at 51 k-points) on 16 vCPUs (AMD EPYC), summing to 2.9 min.", "PBEsol+U DFPT Γ-point phonons, permittivity and Born charges with their ground state (33 atoms, 72 k-points, 192-point k-mesh for the field's response in a reduced basis, spin-polarised): 1.7 h on 32 vCPUs (AMD EPYC).", "Together these used 400 vCPU-hours."]}}